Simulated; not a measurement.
{"formula": "Cs4AcPa3O12", "space_group": "Im-3m", "property": "Bader charges", "method": {"name": "r²SCAN, with Bader's analysis of the density", "program": "our DFT code", "known_error": "In our tests on over 100 crystals, our DFT code's and VASP's mean charges of an element differed by 0.01 e in the median, and by about 0.3 e at most, in perchlorates, where our DFT code's match a calculation with all the electrons."}, "notes": ["A Bader charge is not an oxidation state: in a salt it's usually smaller, and in an alloy it also counts how the atoms share the space.", "Our own script averages the atoms' charges, and gives any maximum of the density on a bond between two like atoms of a non-metal or metalloid to those atoms.", "Electrons between the atoms, as in an electride, count as an atom's unless the density has a maximum there.", "The values leave out spin–orbit coupling.", "The remaining notes are on the crystal's structure and ground state.", "Few compounds of Pa have been made, so a missing competing phase is likelier than usual.", "Without a U, r²SCAN can turn an insulating oxide or halide with moments into a metal.", "r²SCAN can give a metal moments that are too large, or that the real one lacks, and can choose the wrong order."], "caution": "The crystal's structure or ground state is in some doubt; see the notes after the results.", "structure": {"cell": {"a": 9.04}, "sites": [["Cs", "8c", 0.25, 0.25, 0.25], ["Ac", "2a", 0, 0, 0], ["Pa", "6b", 0, 0.5, 0.5], ["O", "12d", 0.25, 0, 0.5], ["O", "12e", 0.273, 0, 0]], "relaxed_in": "r²SCAN", "starting_structure": "a calculated one from the Alexandria database"}, "values": {"mean_charges_e": {"Cs": 0.84, "Ac": 2.33, "Pa": 2.94, "O": -1.21}, "mean_basin_volumes_Å3": {"Cs": 29.7, "Ac": 21.2, "Pa": 15.7, "O": 15.2}}, "ground_state": {"method": "r²SCAN", "program": "our DFT code", "energy_above_hull_meV_per_atom": 66, "magnetic_order": "ferromagnetic", "kind_of_order_is_decided_in_this_method": false}, "notes_on_the_results": {"notes": ["The remaining notes are on the crystal's structure and ground state.", "The magnetic order is undecided, since the lowest states are too close to rank with confidence.", "The ground state's Fermi level lies about 0.4 eV below a gap of about 3.3 eV, with 2 holes between them for every 20 atoms."]}, "run_times": {"this_property": ["Our DFT code, r²SCAN single point with Bader charges (20 atoms, 7×7×7 k-mesh, spin-polarised): 45 s on 16 vCPUs (Intel Xeon)."]}}